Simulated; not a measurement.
{"formula": "CaGa3", "space_group": "P6_3/mmc", "property": "Bader charges", "method": {"name": "r²SCAN, with Bader's analysis of the density", "program": "our DFT code", "known_error": "In our tests on over 100 crystals, our DFT code's and VASP's mean charges of an element differed by 0.01 e in the median, and by about 0.3 e at most, in perchlorates, where our DFT code's match a calculation with all the electrons."}, "notes": ["A Bader charge is not an oxidation state: in a salt it's usually smaller, and in an alloy it also counts how the atoms share the space.", "Our own script averages the atoms' charges, and gives any maximum of the density on a bond between two like atoms of a non-metal or metalloid to those atoms.", "Electrons between the atoms, as in an electride, count as an atom's unless the density has a maximum there."], "structure": {"cell": {"a": 6.552, "c": 4.435}, "sites": [["Ca", "2c", "1/3", "2/3", 0.25], ["Ga", "6h", 0.8577, 0.7154, 0.25]], "relaxed_in": "r²SCAN", "starting_structure": "a calculated one from the Alexandria database"}, "values": {"mean_charges_e": {"Ca": 1.35, "Ga": -0.45}, "mean_basin_volumes_Å3": {"Ca": 14.3, "Ga": 22.7}}, "ground_state": {"method": "r²SCAN", "program": "our DFT code", "energy_above_hull_meV_per_atom": 110, "magnetic_order": "none"}, "run_times": {"this_property": ["Our DFT code, r²SCAN single point with Bader charges (8 atoms, 704 k-points): 16 s on 4 vCPUs (AMD EPYC)."]}}